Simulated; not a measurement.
{"formula": "In3AlAs4", "space_group": "P-43m", "property": "a dopant's or impurity's charge states, levels and formation energy", "of": {"defect": "interstitial H"}, "series": ["Guests between the atoms in In3AlAs4 (P-43m)", "H between the atoms in different crystals"], "results": {"r²SCAN+rVV10": {"method": {"name": "r²SCAN+rVV10 supercell at one k-point, searched from several starting structures in PBEsol, corrected for its size, and set against HSE06's band edges, with the energies of the states that are stable or nearly so from a larger supercell of 96 atoms at four k-points", "program": "VASP 6.6.1 for the supercells and the alignment of the band edges, and our DFT code for the host's permittivities, gap in HSE06 and competing phases, with our own scripts for the search, the relaxations and the size correction", "known_error": "As it's run here, 10 levels of interstitial hydrogen were 0.07 eV from measured ones on average, or 25% of their mean depth, and mostly too deep. The tests of the method as it's run here weren't blind: the calculation, and our rules for which values count, were refined after results on those cases had been seen, though nothing was fitted to them. With earlier builds and no larger supercell, a blind test passed our mark on hydrogen in eight semiconductors, whose depths were 0.07 eV from measured ones on average (17% of the mean depth). Formation energies were checked only for 8 interstitial 3d metals in Si, and were 0.43 eV (16%) from measured ones on average, and mostly too low.", "formation_energies": "They are VASP's, all lowered by 0.01 eV, which is our DFT code's difference from it on single points at a charge of +1, each with its own elements. That is because VASP's PAW files here are lighter."}, "values": {"host_band_gap_in_HSE06_eV": 1.04, "stable_charges": [1, -1], "transition_levels": [{"charges": "+1/-1", "above_valence_band_eV": 0.83, "below_conduction_band_eV": 0.2}], "formation_energy_with_fermi_level_at_valence_band_top_eV": {"+1": 1.12, "-1": 2.78}, "formation_energy_with_fermi_level_in_mid_gap_eV": 1.63, "growth_for_these_energies": {"favours_the_defect": "most", "chemical_potentials_from_elements_at_0_K_eV": {"H": -0.71}, "in_equilibrium_with": ["H₂ gas at 1000 K and 1 bar"]}}, "bader_charges": {"method": "Bader's partition of r²SCAN+rVV10's density in our DFT code, on VASP's structures and spins, in units of e. They are usually much smaller than formal charges.", "by_the_cell's_charge": {"+1": {"guest": -0.31, "nearest_neighbours": [{"element": "As", "count": 1, "mean_charge": -0.59, "in_the_perfect_crystal": -1.15}]}, "−1": {"guest": -0.76, "nearest_neighbours": [{"element": "Al", "count": 1, "mean_charge": 2.13, "in_the_perfect_crystal": 2.08}]}}}, "second_code": {"method": "Our DFT code repeated the stable states in r²SCAN+rVV10 as single points on VASP's structures and spins, with its own PAW files and its own energies of the elements. It then searched each for a lower electronic state, with the spin free and the atoms held. The structures, the band edges, any change in a larger supercell and any hydrogen-like estimate are taken from the first calculation, so those aren't checked.", "levels_above_valence_band": {"(+1/−1)": {"VASP_eV": 0.83, "dft_eV": 0.84, "difference_as_percent_of_the_gap": 1.0}}, "formation_energy_from_the_elements_in_mid_gap": {"VASP_eV": 0.94, "dft_eV": 0.93, "difference_as_percent": -1.2}, "search_by_charge": {"+1": "It found no state more than 0.05 eV lower.", "−1": "It found no state more than 0.05 eV lower."}}, "g0w0": {"method": "Our DFT code ran G₀W₀ from r²SCAN, without spin–orbit coupling, on the host's own cell, with a k-mesh of 3×3×3, and on the defect's closed shells, with the supercell's 48 sites and one k-point. A closed shell's quasiparticle gives the level with the atoms held, and our own code corrects that for the cell's size, taking its charge as a point. VASP's energy of the relaxation that follows is added where an electron leaves, and subtracted where one arrives. A level that takes several electrons at once is the mean of its steps. These levels weren't converged in the cell's size or checked against measurements, and a d or f level can depend strongly on the functional from which G₀W₀ starts.", "host's_gap_eV": 1.07, "levels": {"(+1/−1)": {"r²SCAN+rVV10's_level_as_percent_of_HSE06's_gap": 80, "no_value_in_G₀W₀": "Some of the charge went to a band."}}}}, "HSE06": {"method": {"name": "HSE06 supercell at one k-point, with the atoms relaxed from where r²SCAN+rVV10 left them after a search in PBEsol, and corrected for its size, with r²SCAN+rVV10's changes of energy in a larger supercell of 96 atoms at four k-points", "program": "Our DFT code, after the semilocal runs in VASP 6.6.1, with our own scripts for the search, the relaxations and the size correction", "known_error": "As it's run here, 10 levels of interstitial hydrogen were 0.06 eV from measured ones on average, or 23% of their mean depth. The tests of the method as it's run here weren't blind: the calculation, and our rules for which values count, were refined after results on those cases had been seen, though nothing was fitted to them. With an earlier build of VASP, no larger supercell and the atoms held, a blind test passed our mark on hydrogen in eight semiconductors, whose depths were 0.09 eV from measured ones on average (20% of the mean depth)."}, "values": {"host_band_gap_eV": 1.04, "stable_charges": [1, -1], "transition_levels": [{"charges": "+1/-1", "above_valence_band_eV": 0.91, "below_conduction_band_eV": 0.13}]}}, "DD-RSH-CAM": {"method": {"name": "DD-RSH-CAM supercell at one k-point, with the atoms relaxed from where r²SCAN+rVV10 left them after a search in PBEsol, and corrected for its size, with r²SCAN+rVV10's changes of energy in a larger supercell of 96 atoms at four k-points", "program": "Our DFT code, after the semilocal runs in VASP 6.6.1, with our own scripts for the search, the relaxations and the size correction", "known_error": "As it's run here, 10 levels of interstitial hydrogen were 0.18 eV from measured ones on average, or 67% of their mean depth, and mostly too deep. We count that as a miss. The tests of the method as it's run here weren't blind: the calculation, and our rules for which values count, were refined after results on those cases had been seen, though nothing was fitted to them. With an earlier build of VASP, no larger supercell and the atoms held, a blind test passed our mark on hydrogen in eight semiconductors, whose depths were 0.13 eV from measured ones on average (29% of the mean depth)."}, "values": {"host_band_gap_eV": 1.15, "stable_charges": [1, -1], "transition_levels": [{"charges": "+1/-1", "above_valence_band_eV": 0.92, "below_conduction_band_eV": 0.23}]}}}, "agreement": "The functionals r²SCAN+rVV10, HSE06 and DD-RSH-CAM agree that this defect can turn positive (a donor level) or negative (an acceptor level), and that it is stable at a charge of +1 and −1. A level counts here however deep it is, and needn't dope the crystal. The one level that can be compared is (+1/−1): r²SCAN+rVV10, HSE06 and DD-RSH-CAM put it 80%, 88% and 80% of the way up their gaps, and differ by 8% of the gap. These results aren't independent: the hybrids start from r²SCAN+rVV10's structures and spins, or from each other's, and try no other charge, and r²SCAN+rVV10 takes HSE06's band edges.", "formation_energy_from_the_elements_in_mid_gap": {"about": "The guest comes from its element at 0 K, and any atom that it replaces returns to its own, so no compound limits their chemical potentials. The Fermi level is in the middle of HSE06's gap, and each method has its own lowest charge there. The elements have r²SCAN's structures and magnetic orders in each method, but for weak moments and moves worth under 0.05 eV, and any change that r²SCAN found in a larger supercell is added in each. Unless it's noted otherwise, the r²SCAN and rev-vdW-DF2 values are VASP's, shifted by our DFT code's difference from it on single points in r²SCAN. The HSE06 value comes from the same code and supercells as its levels, with no dispersion forces. The rev-vdW-DF2 value comes from single points in VASP on r²SCAN's structures and spins, at each charge within 0.5 eV of the lowest in r²SCAN. HSE06's and rev-vdW-DF2's formation energies haven't been checked against measurements.", "r²SCAN+rVV10": {"program": "VASP, shifted towards our DFT code", "charge": 1, "energy_eV": 0.93}, "HSE06": {"program": "our DFT code", "charge": 1, "energy_eV": 0.93, "by_charge_with_fermi_level_at_valence_band_top_eV": {"+1": 0.41, "−1": 2.23}}, "rev-vdW-DF2": {"program": "VASP, shifted towards our DFT code", "charge": 1, "energy_eV": 0.98}, "agreement": {"on_the_sign": "they agree", "spread_eV": 0.05, "spread_as_percent_of_the_mean_size": 5}}, "explaining_quantities": {"about": "These are for the first supercell, and the charges that came out stable, except those whose energy is only an estimate. Each functional relaxes from the last one's structure, and stops once it's predicted to gain under 8 meV more (16 in r²SCAN, after its first step), so distances may be a few hundredths of an Å off its own minimum, or still the last one's. One k-point can split bonds that should be equal, by as much as 6% for a soft centre in a narrow gap, and so a splitting of that size doesn't show a real distortion. A guest's move off its site may be false too. Orbitals are Kohn–Sham ones at the supercell's one k-point, which misses the band edges, and count from that functional's own valence-band top with no correction for the cell's charge, so they aren't transition levels. The nearest atoms needn't all be bonded.", "host_band_edges_on_r²SCAN+rVV10's_structure_with_the_mean_potentials_aligned": {"r²SCAN+rVV10": {"valence_band_top_eV": 0.0, "conduction_band_bottom_eV": 0.74}, "HSE06": {"valence_band_top_eV": -0.17, "conduction_band_bottom_eV": 0.87}}, "host_static_permittivity_in_r²SCAN_principal_values": [13.6, 13.6, 13.6], "r²SCAN+rVV10": {"moments_and_shares": "within VASP's atomic spheres", "by_charge": {"+1": {"nearest_atoms_Å": {"As": [1.51, 3.2], "In": [2.08], "Al": [3.08]}, "largest_move_of_a_host_atom_Å": 0.57, "the_cell's_moment_μB": 0, "highest_filled_orbital": {"eV": -0.53, "percent_on_the_guest": 0}, "lowest_empty_orbital": {"eV": 1.74, "percent_on_the_guest": 2}}, "-1": {"nearest_atoms_Å": {"Al": [1.67], "In": [2.54, 2.68, 2.69]}, "largest_move_of_a_host_atom_Å": 0.68, "the_cell's_moment_μB": 0, "highest_filled_orbital": {"eV": -0.35, "percent_on_the_guest": 12}, "lowest_empty_orbital": {"eV": 2.1, "percent_on_the_guest": 0}}}}, "HSE06": {"moments_and_shares": "Hirshfeld's and Voronoi's, in our DFT code", "by_charge": {"+1": {"nearest_atoms_Å": {"As": [1.55, 3.2], "In": [2.09], "Al": [3.09]}, "largest_move_of_a_host_atom_Å": 0.6, "the_cell's_moment_μB": 0, "highest_filled_orbital": {"eV": -0.58, "percent_on_the_guest": 0}, "lowest_empty_orbital": {"eV": 2.1, "percent_on_the_guest": 11}}, "-1": {"nearest_atoms_Å": {"Al": [1.69], "In": [2.55, 2.66, 2.67]}, "largest_move_of_a_host_atom_Å": 0.69, "the_cell's_moment_μB": 0, "highest_filled_orbital": {"eV": -0.42, "percent_on_the_guest": 7}, "lowest_empty_orbital": {"eV": 2.47, "percent_on_the_guest": 1}}}}, "DD-RSH-CAM": {"moments_and_shares": "Hirshfeld's and Voronoi's, in our DFT code", "by_charge": {"+1": {"nearest_atoms_Å": {"As": [1.54, 3.19], "In": [2.08], "Al": [3.09]}, "largest_move_of_a_host_atom_Å": 0.59, "the_cell's_moment_μB": 0, "highest_filled_orbital": {"eV": -0.56, "percent_on_the_guest": 0}, "lowest_empty_orbital": {"eV": 2.15, "percent_on_the_guest": 10}}, "-1": {"nearest_atoms_Å": {"Al": [1.68], "In": [2.54, 2.65, 2.66]}, "largest_move_of_a_host_atom_Å": 0.7, "the_cell's_moment_μB": 0, "highest_filled_orbital": {"eV": -0.41, "percent_on_the_guest": 4}, "lowest_empty_orbital": {"eV": 2.52, "percent_on_the_guest": 0}}}}}, "structure": {"host": {"relaxed_in": "r²SCAN+rVV10", "relaxed_by": "our DFT code", "cell": {"a": 5.973}, "sites": [["In", "3c", 0, 0.5, 0.5], ["Al", "1a", 0, 0, 0], ["As", "4e", 0.2392, 0.2392, 0.2392]], "starting_structure": "an ordered model of a disordered alloy, made by putting other elements into a structure from the Materials Project or the Crystallography Open Database and relaxing it with the learned potential PET-OMat"}, "defect_in_r²SCAN+rVV10": {"supercell_vectors_Å": [[-5.973, -5.973, 5.973], [-5.973, 5.973, 5.973], [-5.973, 0.0, -11.945]], "the_16_nearest_atoms_from_the_guest_by_charge_Å": {"+1": [["As", -0.99, 0.93, -0.66], ["In", 0.89, -1.15, 1.48], ["Al", 0.64, 2.28, -1.97], ["As", 2.08, -2.4, -0.45], ["In", -2.45, -0.85, -1.96], ["In", -2.41, 2.21, 1.19], ["As", 2.07, 0.78, 2.72], ["As", -0.9, -2.45, 2.76], ["As", 2.04, 0.75, -3.31], ["In", 3.61, -0.77, -1.86], ["As", -0.81, -2.37, -3.31], ["As", 2.03, 3.61, -0.43], ["Al", 0.58, -3.8, -1.86], ["In", 3.61, 2.17, 1.09], ["As", -0.82, 3.62, 2.7], ["As", -3.94, -2.36, -0.44]], "-1": [["Al", 0.98, 0.93, 0.98], ["In", -1.53, 1.3, -1.55], ["In", -1.59, -1.65, 1.38], ["In", 1.4, -1.65, -1.6], ["As", -0.08, 2.9, -0.09], ["As", -0.09, -0.16, 2.91], ["As", 2.92, -0.15, -0.09], ["As", -3.18, -0.12, -0.06], ["As", -0.03, -0.12, -3.18], ["As", -0.04, -3.22, -0.06], ["As", 2.65, 2.59, 2.65], ["In", -1.64, 4.35, 1.41], ["In", -1.61, 1.34, 4.39], ["In", 1.41, 4.36, -1.65], ["In", 4.39, 1.35, -1.63], ["In", 1.4, -1.68, 4.41]]}}}, "notes": {"on all the methods": ["Charges from +1 to −1 were calculated, in a supercell of 48 atoms whose images lie 10.3 Å apart. There, at one mean-value k-point, away from Γ, VASP relaxed 43 defect structures with PBEsol, and then, with r²SCAN+rVV10, the best at each charge that the defect held. A relaxation stops, often at its first step in the second functional, once it is predicted to gain under 4 meV more in the first or 8 meV in the second (16 after its first step), and that gain is counted. One that runs out of steps may have up to 50 meV left. The size correction (after Kumagai and Oba) uses a static permittivity of 13.6. Of the structures in PBEsol, 24 began from random places, at charges of +1 and −1. Where PBEsol left other forms near the best there, the lowest few were relaxed in r²SCAN+rVV10 too. Last, five in PBEsol began from the best structure of a nearby charge. That stage found no clearly lower state that is counted. Since the first supercell's size can decide between close structures, two more of them, at a charge of +1, were relaxed in r²SCAN+rVV10 in a larger one too. No clearly lower state came of that.", "Only its likeliest places and some random ones were calculated, so a lower one may have been missed.", "Only the nearest neighbours are listed, so longer bonds may be left out.", "Every value leaves out spin–orbit coupling, which in r²SCAN+rVV10 narrows the host's gap by 0.10 eV (14%).", "The host was relaxed with its symmetry kept. On a coarser k-mesh that both codes took, VASP's gap with the supercell's PAW files differs from our DFT code's in HSE06 by −0.013 eV (−1.3%), and in DD-RSH-CAM by −0.074 eV (−6.4%). The conduction-band bottom is set by our DFT code's gap, so depths below it from VASP's cells would change by as much against VASP's own.", "DD-RSH-CAM's share of exact exchange comes from the electronic permittivity in r²SCAN, and wasn't made self-consistent. Fitted to the screening in the random-phase approximation on r²SCAN's bands, its inverse range is 1.17 Å⁻¹.", "The search can still miss a lower structure. In 91 settled defects of a random sample, twelve further random starting structures at each charge that they held lowered the least energy at some Fermi level by over 0.1 eV in 11, in r²SCAN's first supercell. The median of those falls was 0.4 eV (17% of the gap), and the largest 1.9 eV. Counting unstable charges too, 27 of 424 states fell by over 0.1 eV. This record's values include no such further random structures.", "To scale any error here, 0.1 eV is 9.6% of this crystal's gap in HSE06. The tests and other runs of ours that the methods' notes cite mostly used earlier builds of the programs."], "on r²SCAN+rVV10": ["Aligned by the mean electrostatic potential, HSE06's valence-band top lies 0.17 eV below r²SCAN+rVV10's, and its conduction-band bottom 0.13 eV above r²SCAN+rVV10's, whose gap is 0.74 eV with the supercell's settings. Unless it is said below, a deep level stays put while those edges move, so its depth changes by that edge's shift.", "With r²SCAN+rVV10, VASP also relaxed the states that are stable or nearly so in a larger supercell, of 96 atoms whose images lie 14.6 Å apart, and corrected them likewise. That changed their energies by −0.02 eV at +1, −0.02 eV at 0 and −0.04 eV at −1. In that cell they and the perfect crystal were last relaxed with four k-points in place of one, which by itself changed their energies by up to 0.03 eV. The results include those changes, while the structures are the first cell's. Any other charge takes the change of the nearest one that was repeated. Counting from the valence-band top, the first cell alone gave (+1/−1) at 0.84 eV.", "The level (+1/−1) takes more than one electron at once (negative U), and there the charge 0 lies 0.20 eV higher by a hydrogen-like estimate.", "At a charge of +1, it has 1 As at 1.51 Å. At a charge of −1, it has 1 Al at 1.67 Å.", "H₂ is taken as no richer than at 1000 K and 1 bar, and all else is at 0 K.", "The chemical potentials rest on energies at 0 K in r²SCAN+rVV10, by our DFT code, of the elements, the host and any competing phases, each relaxed within its symmetry and searched for lower magnetic states in small cells. Those phases were picked from lists of known and predicted crystals by earlier calculations and learned potentials' estimates, so one may have been missed. Unmeasured cells that seem to be only the host with a little of the guest weren't counted."], "on HSE06": ["Our DFT code then relaxed the perfect cell and three of the defect's structures in HSE06, on the same lattice but without dispersion forces. The perfect cell's atoms hardly moved. The valence-band top and the gap of 1.04 eV are HSE06's by our DFT code for the crystal's own cell, whose atoms were relaxed likewise, but on a k-mesh and with its symmetry kept. That hardly changed the gap.", "At each structure's end our DFT code searched for a lower electronic state, with the net spin free. The atoms were held in that search, so it can miss a state that is lower only once they have moved. For the states that count it found none more than 0.03 eV lower.", "With r²SCAN+rVV10, VASP also relaxed the states that are stable or nearly so in a larger supercell, of 96 atoms whose images lie 14.6 Å apart, and corrected them likewise. That changed their energies by −0.02 eV at +1, −0.02 eV at 0 and −0.04 eV at −1. In that cell they and the perfect crystal were last relaxed with four k-points in place of one, which by itself changed their energies by up to 0.03 eV. HSE06 wasn't run in that cell, and its energies at those charges are given the same changes. Any other charge takes the change of the nearest one that was repeated.", "As the Fermi level rises through the gap, the defect's charge goes from +1 to −1. (+1/−1) lies 0.91 eV above the valence-band top and 0.13 eV below the conduction-band bottom. It takes more than one electron at once (negative U), and there the charge 0 lies 0.12 eV higher by a hydrogen-like estimate.", "Counting from the valence-band top, the study from r²SCAN+rVV10's energies, in the same gap, has (+1/−1) at 0.83 eV.", "At a charge of +1, it has 1 As at 1.55 Å. At a charge of −1, it has 1 Al at 1.69 Å.", "The defect's own relaxation in HSE06 gained 0.01 eV at +1, 0.01 eV at 0 and 0.01 eV at −1.", "From H₂ gas at 1000 K and 1 bar, whatever else that would form, H⁺ costs 1.12 eV with the Fermi level at the valence-band top."], "on DD-RSH-CAM": ["Our DFT code then relaxed the perfect cell and three of the defect's structures in DD-RSH-CAM, on the same lattice but without dispersion forces. The perfect cell's atoms hardly moved. The valence-band top and the gap of 1.15 eV are DD-RSH-CAM's by our DFT code for the crystal's own cell, whose atoms were relaxed likewise, but on a k-mesh and with its symmetry kept. That hardly changed the gap. DD-RSH-CAM's share of exact exchange falls from 100% at short range to 9% at long range, which is the inverse of the crystal's electronic permittivity, and is half way between at 0.4 Å.", "At each structure's end our DFT code searched for a lower electronic state, with the net spin free. The atoms were held in that search, so it can miss a state that is lower only once they have moved. For the states that count it found none more than 0.03 eV lower.", "With r²SCAN+rVV10, VASP also relaxed the states that are stable or nearly so in a larger supercell, of 96 atoms whose images lie 14.6 Å apart, and corrected them likewise. That changed their energies by −0.02 eV at +1, −0.02 eV at 0 and −0.04 eV at −1. In that cell they and the perfect crystal were last relaxed with four k-points in place of one, which by itself changed their energies by up to 0.03 eV. DD-RSH-CAM wasn't run in that cell, and its energies at those charges are given the same changes. Any other charge takes the change of the nearest one that was repeated.", "As the Fermi level rises through the gap, the defect's charge goes from +1 to −1. (+1/−1) lies 0.92 eV above the valence-band top and 0.23 eV below the conduction-band bottom. It takes more than one electron at once (negative U), and there the charge 0 lies 0.23 eV higher by a hydrogen-like estimate.", "Counting from the valence-band top, the study from r²SCAN+rVV10's energies, in HSE06's gap of 1.0 eV, has (+1/−1) at 0.83 eV. That puts (+1/−1) 0.20 eV below HSE06's conduction-band bottom.", "At a charge of +1, it has 1 As at 1.54 Å. At a charge of −1, it has 1 Al at 1.68 Å.", "The defect's own relaxation in DD-RSH-CAM gained 0.00 eV at +1, 0.01 eV at 0 and 0.01 eV at −1.", "From H₂ gas at 1000 K and 1 bar, whatever else that would form, H⁺ costs 1.12 eV with the Fermi level at the valence-band top."]}, "run_times": ["HSE06 single point, with a search for lower states, in our DFT code (48 atoms): 1,318 s on 8 vCPUs (Intel Xeon).", "HSE06 relaxation, with a search for lower states, in our DFT code, 4 runs (48 to 49 atoms): 207 to 757 s each on 8 vCPUs (AMD EPYC, Intel Xeon).", "HSE06 band edges of the host in our DFT code, 2 runs (8 atoms): 17 to 35 s each on 16 vCPUs (AMD EPYC, Intel Xeon).", "HSE06 relaxation of the host's own cell in our DFT code (8 atoms): 22 s on 8 vCPUs (Intel Xeon).", "DD-RSH-CAM single point, with a search for lower states, in our DFT code (48 atoms): 907 s on 8 vCPUs (Intel Xeon).", "DD-RSH-CAM relaxation, with a search for lower states, in our DFT code, 4 runs (48 to 49 atoms): 247 to 2,193 s each on 8 vCPUs (Intel Xeon).", "DD-RSH-CAM band edges of the host in our DFT code, 2 runs (8 atoms): 39 to 48 s each on 16 vCPUs (Intel Xeon).", "DD-RSH-CAM relaxation of the host's own cell in our DFT code (8 atoms): 57 s on 8 vCPUs (Intel Xeon).", "HSE06 single point of a reference in our DFT code (2 atoms): 5 s on 8 vCPUs (AMD EPYC).", "DD-RSH-CAM single point of a reference in our DFT code (2 atoms): 27 s on 8 vCPUs (Intel Xeon).", "r²SCAN+rVV10 single point, with a search for lower states, in our DFT code, 3 runs (48 to 49 atoms): 44 to 138 s each on 8 vCPUs (AMD EPYC, Intel Xeon).", "r²SCAN+rVV10 single point of a reference in our DFT code (2 atoms): 4 s on 8 vCPUs (AMD EPYC).", "G₀W₀ of the host in our DFT code (8 atoms): 60 s on 16 vCPUs (Intel Xeon).", "G₀W₀ of a doped supercell in our DFT code, 2 runs (49 atoms): 1,114 to 1,151 s each on 16 vCPUs (Intel Xeon)."]}